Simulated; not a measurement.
{"formula": "PdPaF6", "space_group": "P-1", "property": "effective masses", "method": {"name": "r²SCAN+rVV10 without spin–orbit coupling or phonons, as the bare bands' conductivity masses, averaged over each edge's carriers at 300 K", "program": "The DFT code and BoltzTraP2 26.3.1"}, "notes": ["A carrier's mass is the harmonic mean over directions.", "The distance to the next band is the least at one k-point, among the states within 0.1 eV of the edge.", "A density-of-states mass is that of one band with both spins which would hold as many carriers.", "The moments are held in their order, which a real crystal may have lost at 300 K. Another order, even of nearly the same energy, can halve or double a heavy mass.", "Values are capped at 50 mₑ. A heavier mass is only rough, and the interpolation's noise can make it far too light.", "In reality an actinide's 5f bands are much changed by spin–orbit coupling and by correlation, which are left out, so the figures for any edge that is made of them are only a rough guide.", "Coordinates of k are in the reciprocal axes of the conventional cell.", "The remaining notes are on the crystal's structure and ground state.", "Few compounds of Pa have been made, so a missing competing phase is likelier than usual.", "Without a U, the gap in r²SCAN+rVV10 of a compound with moments on an open d shell can be several times too narrow.", "With spin–orbit coupling a gap in r²SCAN+rVV10 is usually too narrow, so it needn't be nearer the real one than the gap without.", "r²SCAN+rVV10 can choose the wrong magnetic order, or give one to a crystal that really has none."], "caution": "Some of these results are doubtful; see the notes after them.", "values": {"electron_mass_mₑ": 8.3, "electron_masses_by_direction_mₑ": {"along a": 2.8, "at 9° from [1−1−1]": "over 50", "at 10° from [01−1]": "over 50"}, "electron_density_of_states_mass_mₑ": 12, "effective_density_of_conduction_states_at_300_K_per_cm3": 1.1e+21, "conduction_bottom_at": "zone-boundary point k = (0.5, 0.5, 0.5)", "distance_to_the_next_conduction_band_of_its_spin_eV": 0.22, "distance_to_the_conduction_bottom_of_the_other_spin_eV": 0.03, "hole_mass_mₑ": "over 50", "hole_masses_by_direction_mₑ": {"at 20° from b": 37, "at 17° from the normal to the bc plane": "over 50", "at 6° from [1−11]": "over 50"}, "hole_density_of_states_mass_mₑ": 22, "effective_density_of_valence_states_at_300_K_per_cm3": 2.6e+21, "valence_top_at": "zone-boundary point k = (0, 0.5, −0.5)", "distance_to_the_next_valence_band_of_its_spin_eV": 0.43, "distance_to_the_valence_top_of_the_other_spin_eV": 0.5}, "structure": {"cell": {"a": 3.967, "b": 5.216, "c": 6.789, "alpha": 89.11, "beta": 64.6, "gamma": 69.58}, "sites": [["Pd", "1a", 0, 0, 0], ["Pa", "1g", 0, 0.5, 0.5], ["F", "2i", 0.1145, 0.6953, 0.2153], ["F", "2i", 0.615, 0.256, 0.4996], ["F", "2i", 0.356, 0.1671, 0.2268]], "relaxed_in": "r²SCAN+rVV10", "starting_structure": "a calculated one from the Open Quantum Materials Database"}, "ground_state": {"method": "r²SCAN+rVV10", "program": "dft", "energy_above_hull_meV_per_atom": 130, "magnetic_order": "ferromagnetic", "kind_of_order_is_decided_in_this_method": false}, "notes_on_the_results": {"notes": ["Electrons, whose edge lies at the zone-boundary point k = (0.5, 0.5, 0.5): 2.82 mₑ along a, 190 at 9° from [1−1−1] and 1200 at 10° from [01−1], with a harmonic mean of 8.32. Their density-of-states mass, that of one band with both spins which would hold as many carriers as all their valleys do, is 12.5 mₑ. At the edge's own wavevector, the next band of its spin lies 0.41 eV higher. Among the states within 0.1 eV of the edge, that vertical distance falls to about 0.22 eV. The other spin's edge lies about 0.03 eV higher.", "Holes, whose edge lies at the zone-boundary point k = (0, 0.5, −0.5): 37.2 mₑ at 20° from b, 82 at 17° from the normal to the bc plane and 100 at 6° from [1−11], with a harmonic mean of 61. Their density-of-states mass, that of one band with both spins which would hold as many carriers as all their valleys do, is 21.8 mₑ. At the edge's own wavevector, the next band of its spin lies 0.48 eV lower. Among the states within 0.1 eV of the edge, that vertical distance falls to about 0.43 eV. The other spin's edge lies about 0.50 eV lower.", "HSE06 puts the valence top at zone-boundary point k = (0, 0.5, 0), so the holes' masses may differ from these.", "The gap of these bands, 0.60 eV, is well under HSE06's, 1.95, so their edges may be other states than the real ones, or have other shapes.", "The remaining notes are on the crystal's structure and ground state.", "The crystal's relaxation moved far from the starting structure.", "The crystal's strongest bonds, judged by their lengths, formed layers before its relaxation, and now form a three-dimensional network.", "Started from a learned potential's guess instead, DFT relaxes the crystal into another form, with space group P-1 and 13.66 Å³ per atom, which is 7 meV per atom lower, and which the energy above the hull doesn't count.", "The magnetic order is undecided, since the lowest states are too close to rank with confidence."], "on_the_method": {"known_error": "We have no test on magnets or on bands as narrow as its electrons' and holes', whose masses depend strongly on the functional, and whose real carriers often hop as small polarons."}}, "run_times": {"this_property": ["r²SCAN+rVV10 single point with band energies, 4 runs (8 atoms, 384 k-points, spin-polarised): from 12 s (bands at 320 k-points) to 26 s (bands at 232 k-points) on 16 vCPUs, summing to 77 s.", "BoltzTraP2, band interpolation and Boltzmann transport (8 atoms, 7 bands, 487 irreducible k-points): 7 s on 4 vCPUs (Intel Xeon).", "Together these used 21 vCPU-minutes."]}}